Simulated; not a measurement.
{"formula": "FrPbF3", "space_group": "R3c", "property": "effective masses", "method": {"name": "r²SCAN without spin–orbit coupling or phonons, as the bare bands' conductivity masses, averaged over each edge's carriers at 300 K", "program": "The DFT code and BoltzTraP2 26.3.1", "known_error": "Without spin–orbit coupling, masses in compounds of Tl, Pb, Bi, Po or At can be far off, and in our tests on two lead chalcogenides were about four times the measured ones or more."}, "notes": ["A carrier's mass is the harmonic mean over directions.", "The distance to the next band is the least at one k-point, among the states within 0.1 eV of the edge.", "Spin–orbit coupling on its heavy atoms can change the masses markedly.", "The remaining notes are on the crystal's structure and ground state.", "Nearly all the compounds of Fr from which the hull is built are copies of like elements' compounds, so a missing competing phase is likelier than usual.", "Without spin–orbit coupling, the gap in r²SCAN of a halide of Tl or Pb is typically about 10% too narrow.", "With spin–orbit coupling a gap in r²SCAN is usually too narrow, so it needn't be nearer the real one than the gap without."], "structure": {"cell": {"a": 6.931, "c": 16.369}, "sites": [["Fr", "6a", 0, 0, 0], ["Pb", "6a", 0, 0, 0.2488], ["F", "18b", 0.0332, 0.4797, 0.005]], "relaxed_in": "r²SCAN", "starting_structure": "a guess, made by putting other elements into another crystal's structure, with its cell estimated from like compounds, by learned potentials and a fit to DFT's volumes"}, "values": {"electron_mass_mₑ": 0.81, "electron_masses_by_direction_mₑ": {"in the ab plane": 0.92, "along c": 0.65}, "electron_density_of_states_mass_mₑ": 1.6, "effective_density_of_conduction_states_at_300_K_per_cm3": 5e+19, "conduction_bottom_at": "Γ", "distance_to_the_next_conduction_band_eV": 0.0, "hole_mass_mₑ": 0.59, "hole_masses_by_direction_mₑ": {"in the ab plane": 0.59, "along c": 0.58}, "hole_density_of_states_mass_mₑ": 0.57, "effective_density_of_valence_states_at_300_K_per_cm3": 1.1e+19, "valence_top_at": "Γ", "distance_to_the_next_valence_band_eV": 2.66}, "ground_state": {"method": "r²SCAN", "program": "dft", "energy_above_hull_meV_per_atom": 0, "magnetic_order": "none"}, "notes_on_the_results": {"notes": ["Two bands meet at the conduction bottom, to within 5 meV."]}, "run_times": {"this_property": ["r²SCAN single point with band energies, 3 runs (10 atoms, 50 k-points): from 6 s (bands at 1 k-point) to 13 s (bands at 32 k-points) on 4 vCPUs (AMD EPYC), summing to 31 s.", "r²SCAN single point with band energies, 4 runs (10 atoms, 50 k-points): from 30 s (bands at 241 k-points) to 53 s (bands at 320 k-points) on 16 vCPUs, summing to 2.5 min.", "BoltzTraP2, band interpolation and Boltzmann transport (10 atoms, 4 bands, 444 irreducible k-points): 13 s on 4 vCPUs (Intel Xeon).", "Together these used 43 vCPU-minutes."]}}